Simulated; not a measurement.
{"formula": "IrV2Te6", "space_group": "C2/m", "property": "band gap", "method": {"name": "HSE06, without phonons or spin–orbit coupling", "program": "dft", "known_error": "In our tests HSE06 left no gap in two magnets that are measured to have one of about 1 eV or more."}, "notes": ["The calculation keeps the crystal's symmetry, so it could miss a gap that needs orbitals or charges to order, or atoms to pair.", "The remaining notes are on the crystal's structure and ground state.", "r²SCAN can give a metal moments that are too large, or that the real one lacks, and can choose the wrong order."], "values": {"band_gap_eV": 0.0}, "structure": {"cell": {"a": 19.726, "b": 4.029, "c": 5.644, "beta": 90.32}, "sites": [["Ir", "2a", 0, 0, 0], ["V", "4i", 0.3304, 0, 0.4902], ["Te", "4i", 0.1168, 0, 0.7666], ["Te", "4i", 0.2143, 0, 0.2287], ["Te", "4i", 0.4545, 0, 0.7229]], "relaxed_in": "r²SCAN", "starting_structure": "a calculated one from the Open Quantum Materials Database"}, "ground_state": {"method": "r²SCAN", "program": "dft", "energy_above_hull_meV_per_atom": 98, "band_gap_eV": 0.0, "band_gap_with_spin_orbit_eV": 0.0, "magnetic_order": "antiferromagnetic"}, "run_times": {"this_property": ["HSE06 single point with band energies, 2 runs (18 atoms, 50 k-points, bands at 11 k-points, spin-polarised): 2.1 to 2.5 min each on 32 vCPUs (AMD EPYC).", "PBEsol+U single point, 2 runs (18 atoms, 12 k-points, spin-polarised): 16 to 19 s each on 4 vCPUs (AMD EPYC).", "PBEsol+U search for the lowest filling of the orbitals (18 atoms, 12 k-points, spin-polarised, light settings): 2.2 min on 4 vCPUs (AMD EPYC).", "Together these used 2.6 vCPU-hours."]}}